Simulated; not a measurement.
{"formula": "HfPd3", "space_group": "P6_3/mmc", "property": "relaxed structure and ground state", "method": {"name": "optB88-vdW", "program": "VASP 6.6.1", "in_general": "The crystal is relaxed with density functional theory in VASP, a plane-wave PAW code, using optB88-vdW, a nonlocal van der Waals functional, with spin. DFT starts from a learned potential's guess (PET-MAD or PET-OMat) where that lies near the starting structure, and from the starting structure too where the guess goes far. A few collinear magnetic orders are tried wherever a moment survives, and the relaxation keeps the starting symmetry unless such an order lowers it. All this is at 0 K, for perfectly ordered crystals, without zero-point energy, spin–orbit coupling or a Hubbard U. VASP gives the energies, forces and stresses, and our own optimiser moves the atoms and the cell, with the stress corrected for the finite cutoff."}, "structure": {"cell": {"a": 5.653, "c": 9.282}, "sites": [["Hf", "2a", 0, 0, 0], ["Hf", "2c", "1/3", "2/3", 0.25], ["Pd", "6g", 0.5, 0, 0], ["Pd", "6h", 0.8314, 0.6628, 0.25]], "relaxed_in": "optB88-vdW", "starting_structure": "a measured one from the Crystallography Open Database", "before_relaxation": {"space_group": "P6_3/mmc", "cell": {"a": 5.595, "c": 9.192}, "sites": [["Hf", "2a", 0, 0, 0], ["Hf", "2c", "1/3", "2/3", 0.25], ["Pd", "6g", 0.5, 0, 0], ["Pd", "6h", 0.833, 0.666, 0.25]]}}, "values": {"volume_Å3_per_atom": 16.05, "density_g_per_cm3": 12.87, "formation_energy_eV_per_atom": -0.884, "band_gap_eV": 0.0, "magnetic_order": "none"}, "measured": ["Measured at an unlisted temperature: a = 5.595 Å and c = 9.192 Å (Transactions of the Metallurgical Society of AIME 215, 976, 1959; COD 1523506). The relaxed volume is 3.1% larger. In the measured cell, the relaxed fractional coordinates put every atom within 0.02 Å of its measured place."], "notes_on_the_results": {"notes": ["Relaxed HfPd₃: space group P6_3/mmc, 16 atoms in the primitive cell, 16.05 Å³ per atom, 12.87 g/cm³", "Neighbours: Hf1 has 12 Pd (6 at 2.83 and 6 at 2.85 Å) [cuboctahedron]. Hf2 has 12 Pd (6 at 2.83 and 6 at 2.84 Å) [anticuboctahedron]. Pd1 has 4 Hf (2 at 2.83 and 2 at 2.84 Å) and 8 Pd at 2.83 Å [cuboctahedron]. Pd2 has 8 Pd (2 at 2.79, 4 at 2.83 and 2 at 2.86 Å) and 4 Hf (2 at 2.83 and 2 at 2.85 Å) [anticuboctahedron].", "Formation energy: −0.884 eV per atom, from hcp Hf (space group P6_3/mmc) and fcc Pd (space group Fm-3m, ferromagnetic in optB88-vdW, unlike the real metal).", "Magnetism: no moments. No lower state came from starting with parallel spins.", "Band gap (optB88-vdW): none, so it is a metal. Its electrons could fill whole bands, but these overlap the next by at least 1.08 eV. The density of states at the Fermi level, averaged over about 0.1 eV, is 0.17 per eV per atom."]}, "run_times": {"this_calculation": ["VASP, optB88-vdW single point, 4 runs (16 atoms): from 3.1 min (245 k-points) to 10 min (144 k-points, spin-polarised, light settings) on 32 vCPUs, summing to 23 min.", "The learned potential PET-OMat, finite-difference Hessian to precondition DFT's relaxation (16 atoms): 16 s on 4 vCPUs (AMD EPYC).", "VASP, optB88-vdW relaxation (16 atoms, 108 k-points, 3 steps): 11 min on 32 vCPUs (AMD EPYC).", "VASP, optB88-vdW single point with band energies (16 atoms, 245 k-points, bands at 64 k-points): 11 min on 32 vCPUs (AMD EPYC).", "Together these used 24 vCPU-hours."]}}